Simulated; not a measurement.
{"formula": "Rb6BaI8", "space_group": "Fm-3m", "property": "relaxed structure and formation energy", "method": {"name": "r²SCAN+rVV10", "program": "our DFT code"}, "notes": ["A learned potential took the relaxation's first steps, and DFT finished it. No distortion of lower symmetry was looked for, except any that an order of spins or orbitals brings, so the crystal may be unstable against one.", "The values with spin–orbit coupling rest on a further run, with no atom moved. All the others leave it out. In our tests on six compounds, our DFT code and VASP differed by 0.01 eV per atom on average in the coupling's effect on the formation energy.", "The hull is built from a list of measured and predicted phases of these elements, in the same method. Most of those were relaxed by a learned potential and then loosely by DFT, which in a few left the potential's cell as it was.", "A label such as I1 counts that element's sites, in the structure's order.", "The formation energy is relative to bcc Rb, bcc Ba and solid I₂.", "Our list of phases has no other structure of this formula, so none was compared.", "The gap of a halide in r²SCAN+rVV10 is typically 25 to 35% too narrow, by our tests.", "With spin–orbit coupling a gap in r²SCAN+rVV10 is usually too narrow, so it needn't be nearer the real one than the gap without."], "structure": {"cell": {"a": 14.595}, "sites": [["Rb", "24d", 0, 0.25, 0.25], ["Ba", "4a", 0, 0, 0], ["I", "8c", 0.25, 0.25, 0.25], ["I", "24e", 0.2358, 0, 0]], "relaxed_in": "r²SCAN+rVV10", "before_relaxation": {"source": "a calculated one from the Alexandria database", "space_group": "Fm-3m", "cell": {"a": 14.952}, "sites": [["Rb", "24d", 0, 0.25, 0.25], ["Ba", "4a", 0, 0, 0], ["I", "8c", 0.25, 0.25, 0.25], ["I", "24e", 0.2323, 0, 0]]}}, "values": {"formation_energy_eV_per_atom": -1.764, "energy_above_hull_meV_per_atom": 27, "cohesive_energy_eV_per_atom": 3.02, "band_gap_eV": 4.57, "gap_is_direct": true, "least_direct_gap_eV": 4.57, "density_g_per_cm3": 3.56, "volume_Å3_per_atom": 51.82, "magnetic_order": "none", "formation_energy_with_spin_orbit_eV_per_atom": -1.75, "band_gap_with_spin_orbit_eV": 4.26, "least_direct_gap_with_spin_orbit_eV": 4.26, "dimensions_of_bonding": 3, "is_polar": false, "nearest_neighbours_Å": {"Ba–I": 3.44, "Rb–I": 3.65}, "neighbours": {"Rb": "6 I at 3.65 Å [RbI₆ octahedron, angles 83 to 97°]", "Ba": "6 I at 3.44 Å [BaI₆ octahedron]", "I1": "6 Rb at 3.65 Å", "I2": "1 Ba at 3.44 Å and 4 Rb at 3.65 Å"}, "lowest_mixture_of_other_formulas": [{"formula": "RbI", "space_group": "Fm-3m", "share_of_atoms": 0.733, "formation_energy_eV_per_atom": -1.71, "structure_is_from": "the Materials Project"}, {"formula": "RbBa2I5", "space_group": "P2_1/c", "share_of_atoms": 0.267, "formation_energy_eV_per_atom": -2.012, "structure_is_from": "the Materials Project"}], "energy_above_that_mixture_meV_per_atom": 27}, "notes_on_the_results": {"notes": ["The relaxed crystal is itself among the listed phases, one from Alexandria.", "No moments survive from a start with parallel spins.", "The band gap is direct, at Γ."], "on_the_method": {"known_error": "On compounds with a large volume per atom in our tests, it missed measured formation enthalpies by 0.06 eV per atom and volumes by 1.7% on average. Its competing phases and elements may have used any of our builds. Put on one zero, their energies agreed within 0.13 meV per atom in nine of ten, but about one magnetic run in fifty ended in another state."}}, "run_times": {"relaxation_and_ground_state": ["The learned potential PET-MAD, first guess at the structure, which DFT may not use (15 atoms): 13 s on 4 vCPUs (AMD EPYC).", "Our DFT code, r²SCAN+rVV10 single point, 2 runs (15 atoms): 6 s (2×2×2 k-mesh) and 12 s (16 k-points, spin-polarised) on 4 vCPUs (AMD EPYC).", "Our DFT code, r²SCAN+rVV10 relaxation (15 atoms, 16 k-points, 5 steps): 16 s on 4 vCPUs (AMD EPYC).", "Our DFT code, r²SCAN+rVV10 relaxation (15 atoms, 4×4×4 k-mesh, 2 steps): 6 s on 16 vCPUs (AMD EPYC).", "Our DFT code, r²SCAN+rVV10 single point with band energies, 2 runs (15 atoms, 16 k-points): 7 s (bands at 2 k-points) and 10 s (bands at 8 k-points) on 4 vCPUs (AMD EPYC).", "Our DFT code, r²SCAN+rVV10+SOC single point with band energies, 2 runs (15 atoms, 2×2×2 k-mesh): 9 s (with a search for the band edges over many further k-points) and 14 s (bands at 5 k-points) on 16 vCPUs.", "Together these used 12 vCPU-minutes."]}}